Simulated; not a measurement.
{"formula": "Li2CaCdCl6", "space_group": "R3", "property": "effective masses", "method": {"name": "r²SCAN without spin–orbit coupling or phonons, as the bare bands' conductivity masses, averaged over each edge's carriers at 300 K", "program": "The DFT code and BoltzTraP2 26.3.1", "known_error": "We have no test on bands as narrow as its holes', whose masses depend strongly on the functional, and whose real carriers often hop as small polarons, while in our tests the electrons' masses of 12 semiconductors were 8% off HSE06's."}, "notes": ["A carrier's mass is the harmonic mean over directions.", "The distance to the next band is the least at one k-point, among the states within 0.1 eV of the edge.", "Coordinates of k are in the reciprocal axes of the conventional cell.", "The remaining notes are on the crystal's structure and ground state.", "The gap of a halide in r²SCAN is typically 25 to 35% too narrow, by our tests."], "values": {"electron_mass_mₑ": 0.73, "electron_masses_by_direction_mₑ": {"in the ab plane": 0.74, "along c": 0.73}, "electron_density_of_states_mass_mₑ": 0.69, "effective_density_of_conduction_states_at_300_K_per_cm3": 1.4e+19, "conduction_bottom_at": "Γ", "distance_to_the_next_conduction_band_eV": 2.0, "hole_mass_mₑ": 4.9, "hole_masses_by_direction_mₑ": {"in the ab plane": 5.3, "along c": 4.3}, "hole_density_of_states_mass_mₑ": 12, "effective_density_of_valence_states_at_300_K_per_cm3": 1.1e+21, "valence_top_at": "near k = (0.14, 0.14, 0)", "distance_to_the_next_valence_band_eV": 0.0}, "structure": {"cell": {"a": 6.582, "c": 18.028}, "sites": [["Li", "3a", 0, 0, 0], ["Li", "3a", 0, 0, 0.4984], ["Ca", "3a", 0, 0, 0.6977], ["Cd", "3a", 0, 0, 0.1974], ["Cl", "9b", 0.0101, 0.3559, 0.2638], ["Cl", "9b", 0.0141, 0.6417, 0.7658]], "relaxed_in": "r²SCAN", "starting_structure": "a calculated one from the Alexandria database"}, "ground_state": {"method": "r²SCAN", "program": "dft", "energy_above_hull_meV_per_atom": 19, "magnetic_order": "none"}, "run_times": {"this_property": ["r²SCAN single point with band energies, 2 runs (10 atoms, 50 k-points): 12 s (bands at 1 k-point) and 16 s (bands at 43 k-points) on 4 vCPUs (Intel Xeon).", "r²SCAN single point with band energies, 4 runs (10 atoms, 50 k-points): from 9 s (bands at 284 k-points) to 27 s (bands at 264 k-points) on 16 vCPUs, summing to 77 s.", "BoltzTraP2, band interpolation and Boltzmann transport (10 atoms, 8 bands, 563 irreducible k-points): 6 s on 4 vCPUs (AMD EPYC).", "Together these used 23 vCPU-minutes."]}}